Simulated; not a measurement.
{"formula": "V6MnAl", "space_group": "Pm-3", "property": "relaxed structure and formation energy", "method": {"name": "r²SCAN", "program": "dft", "known_error": "On magnetic metals in our tests, it missed measured formation enthalpies by 0.08 eV per atom and volumes by 2% on average. Its competing phases and elements may have used any of our builds. Put on one zero, their energies agreed within 0.13 meV per atom in nine of ten, but about one magnetic run in fifty ended in another state."}, "notes": ["A learned potential took the relaxation's first steps, and DFT finished it. No distortion of lower symmetry was looked for, except any that an order of spins or orbitals brings, so the crystal may be unstable against one.", "The hull is built from a list of measured and predicted phases of these elements, in the same method. Most of those were relaxed by a learned potential and then loosely by DFT, which in a few left the potential's cell as it was.", "In our tests the cohesive energies of 22 transition metals missed by 0.4 eV per atom on average, and a compound carries its elements' errors in proportion.", "The states at the Fermi level are averaged over about 0.1 eV.", "The formation energy is relative to bcc V, antiferromagnetic δ-Mn (lower in r²SCAN than its usual form) and fcc Al.", "Our list of phases has no other structure of this formula, so none was compared.", "r²SCAN can give a metal moments that are too large, or that the real one lacks, and can choose the wrong order."], "values": {"formation_energy_eV_per_atom": -0.141, "energy_above_hull_meV_per_atom": 54, "cohesive_energy_eV_per_atom": 4.5, "band_gap_eV": 0.0, "states_at_fermi_level_per_eV_per_atom": 0.49, "unenhanced_sommerfeld_coefficient_mJ_per_K2_per_mol_of_atoms": 1.15, "density_g_per_cm3": 6.04, "volume_Å3_per_atom": 13.31, "magnetic_order": "ferrimagnetic", "kind_of_order_is_decided_in_this_method": true, "net_moment_μB_per_formula_unit": 0.1, "dimensions_of_bonding": 3, "is_polar": false, "nearest_neighbours_Å": {"V–V": 2.31, "V–Mn": 2.64, "V–Al": 2.66}, "neighbours": {"V": "10 V (1 at 2.31, 1 at 2.43 and 8 at 2.90 Å), 2 Mn at 2.64 Å and 2 Al at 2.66 Å", "Mn": "12 V at 2.64 Å [icosahedron]", "Al": "12 V at 2.66 Å [icosahedron]"}, "lowest_mixture_of_other_formulas": [{"formula": "V3Al", "space_group": "Fm-3m", "share_of_atoms": 0.5, "formation_energy_eV_per_atom": -0.278, "structure_is_from": "our own calculations"}, {"formula": "VMn", "space_group": "Pm-3m", "share_of_atoms": 0.25, "formation_energy_eV_per_atom": -0.224, "structure_is_from": "the Materials Project"}, {"formula": "V", "share_of_atoms": 0.25}], "energy_above_that_mixture_meV_per_atom": 54}, "structure": {"cell": {"a": 4.74}, "sites": [["V", "6f", 0.2442, 0, 0.5], ["Mn", "1a", 0, 0, 0], ["Al", "1b", 0.5, 0.5, 0.5]], "relaxed_in": "r²SCAN", "before_relaxation": {"source": "a guess, made by putting other elements into a known structure and scaling its cell", "space_group": "Pm-3", "cell": {"a": 4.722}, "sites": [["V", "6f", 0.2392, 0, 0.5], ["Mn", "1a", 0, 0, 0], ["Al", "1b", 0.5, 0.5, 0.5]]}}, "run_times": {"relaxation_and_ground_state": ["The learned potential PET-OMat, first guess at the structure, which DFT may not use (8 atoms): 10 s on 4 vCPUs (AMD EPYC).", "r²SCAN single point, 2 runs (8 atoms, spin-polarised): 14 s (5×5×5 k-mesh) and 44 s (432 k-points, light settings) on 4 vCPUs (AMD EPYC).", "r²SCAN relaxation, 2 runs (spin-polarised, 6 steps): 12 s (8 atoms, 432 k-points) and 29 s (16 atoms, 180 k-points) on 16 vCPUs (AMD EPYC).", "r²SCAN single point, 9 runs (8 atoms): from 7 s (432 k-points, light settings) to 29 s (432 k-points, spin-polarised, light settings) on 4 vCPUs (AMD EPYC), summing to 2.4 min.", "r²SCAN single point, 8 runs (16 atoms, spin-polarised): from 7 s (6×6×6 k-mesh, light settings) to 34 s (432 k-points) on 16 vCPUs, summing to 2.4 min.", "r²SCAN single point with band energies (8 atoms, 864 k-points, bands at 121 k-points, spin-polarised): 10 s on 16 vCPUs (AMD EPYC).", "Together these used 66 vCPU-minutes."]}}